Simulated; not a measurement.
{"material": "amorphous SiO₂/largely crystalline HfO₂ with an oxide layer of 75% Sr and 25% Mg", "family": "dipole layers between amorphous silica and largely crystalline hafnia", "design": {"dopant": "Mg", "codopant": "Sr", "share": 75}, "added_cations_1e14_per_cm2": {"Mg": 1.81, "Sr": 5.44}, "method": "Learned potentials made this structure. NEP89 quenched the two films, and PET-MAD relaxed them, and then, with every mass set to 25 u, melted the middle of the stack at 5000 K, held it at 3200 K for 4.5 ps, cooled it to 1400 K in 9 ps and then to 100 K, and relaxed it. r²SCAN at 500 eV (PAW, Γ point, dipole correction) then relaxed it for up to 12 steps, towards 0.12 eV/Å. Atoms tagged 0 stayed where the potentials put them, and those tagged 2 moved as one body. The undoped stacks' and crystalline oxides' values were calculated beforehand in the DFT code, with the same PAW files. A threshold shift is the vacuum step of a blank, which is the same stack with a layer of HfO₂, less this stack's.", "check_against_measurements": "This method missed its check: for six elements, differences between mean shifts were 0.32 V off, where 0.25 was allowed and predicting no change gives 0.44. That supports a large change's direction, and not its size. The other quantities are unchecked. Measured with Sr alone, in other stacks: the most negative of five caps of unknown dose (Kirsch et al., Applied Physics Letters, 2008), whose shifts were 0.25 to 0.6 V in size (Sivasubramani et al., VLSI Symposium 2007).", "limits": "There is no silicon channel, gate metal or fixed charge, and the layer was put at the interface by hand. The potentials have no explicit long-range electrostatics. PET-MAD's energies favour large dipoles more than r²SCAN's do, so it probably exaggerates differences between layers. The slab's free faces can set its gap. The melt's height is fixed by an assumed volume for each oxide, which the added thickness mostly repeats.", "note": "This is one small glass. Its step scatters from glass to glass by 0.6 to 1.2 V, depending on the layer, so only the mean of many is a prediction. A state's shares are as the DFT code divides it among the atoms, and another division would give other shares.", "zero_of_the_shifts": "The blank only adds HfO₂ to HfO₂, which should shift nothing, yet its vacuum step lies 0.26 ± 0.05 V from that of the stack with no layer, for an unknown cause. So the zero of these shifts is unsure by about that much, and those from the blank were mostly more negative than the measured ones.", "threshold_shift_of_all_cells_V": {"mean": -1.016, "standard_error": 0.078, "cells": 127, "mean_from_the_stack_with_no_layer": -0.744}, "r2SCAN": {"vacuum_step_hafnia_less_silica_eV": -0.601, "slab_gap_eV": 4.256, "highest_filled_state_shares": {"O": 0.95, "Si": 0.01, "Hf": 0.03, "Sr": 0.01, "Mg": 0.0}, "lowest_empty_state_shares": {"O": 0.46, "Si": 0.0, "Hf": 0.52, "Sr": 0.01, "Mg": 0.0}, "threshold_shift_V": -0.751, "largest_force_left_eV_per_angstrom": 0.094, "dopants": {"Mg": {"effective_coordination_number": 4.19, "oxygen_bond_angstrom": 2.026, "share_of_its_oxygens_on_Si": 0.56, "share_of_its_oxygens_on_Hf": 0.67}, "Sr": {"effective_coordination_number": 5.9, "oxygen_bond_angstrom": 2.613, "share_of_its_oxygens_on_Si": 0.49, "share_of_its_oxygens_on_Hf": 0.71}}, "Si_O_Si_bridges": 40, "oxygens_on_one_Si": 16, "O_O_bonds": 0}, "structure_from_the_learned_potentials": {"cell_angstrom": [10.5, 10.5, 29.0], "elements": "O O O O Si O O Si O Si O Si O O O O O Si Si O O Si Si Si O Si O O O Si O O O Si Si O O O Si O Si O O Si O Si O O Si O O O O O Si O O O O O O Si O Si Si O O O Si O O Si O O Hf O O O O O Hf O Hf Hf O O O Hf Hf O Hf Hf O O Hf Hf O O O O O O O O O Hf O O Hf Hf O O O O O O O Hf O O O Hf Hf Hf O Hf Hf O O O Hf O O O Hf O O O Hf O Hf O Hf O Sr Sr O Sr O O O Sr Mg Sr O Sr O Mg O O", "tags": "1110101011001110101010100111111101010000011100000000000110011100111100011122121222121121222221111111221212212122121121211121112222122112211121221111111111111111", "positions_angstrom": [[3.186, 6.808, 13.636], [7.562, 8.082, 9.951], [9.818, 2.121, 12.261], [5.884, 2.443, 5.716], [3.147, 1.263, 13.813], [0.564, 1.267, 5.631], [6.792, 1.471, 12.371], [8.22, 1.629, 8.516], [8.965, 6.011, 9.447], [2.872, 5.248, 13.389], [4.979, 0.571, 7.481], [3.121, 4.092, 7.898], [7.239, 6.281, 12.015], [0.541, 9.09, 9.784], [4.682, 8.235, 15.338], [8.508, 2.124, 5.476], [9.376, 10.28, 11.21], [9.2, 8.319, 6.093], [1.518, 7.973, 9.195], [8.0, 7.351, 5.487], [5.458, 0.713, 10.153], [5.835, 0.018, 8.734], [6.679, 7.572, 11.27], [1.862, 1.843, 8.993], [3.276, 1.653, 5.847], [4.469, 7.812, 9.257], [8.542, 2.018, 10.037], [3.469, 4.73, 9.377], [9.795, 7.521, 11.506], [5.863, 9.122, 16.036], [10.107, 4.868, 11.541], [1.006, 6.524, 9.756], [7.012, 6.582, 7.764], [10.13, 6.141, 10.596], [3.934, 6.487, 6.385], [3.008, 8.255, 9.829], [9.583, 1.3, 7.712], [5.411, 6.386, 5.691], [4.66, 1.943, 6.665], [0.157, 7.94, 5.444], [6.974, 6.236, 6.163], [1.077, 9.176, 12.354], [2.951, 2.309, 10.14], [9.796, 1.332, 10.893], [1.915, 0.639, 7.901], [9.534, 1.0, 6.109], [1.792, 3.168, 8.03], [2.84, 7.321, 5.526], [8.152, 7.243, 8.724], [7.395, 0.229, 8.328], [2.162, 9.77, 5.64], [4.149, 7.168, 7.827], [7.429, 4.682, 5.844], [3.195, 5.057, 6.61], [1.643, 8.293, 6.023], [5.148, 3.135, 11.11], [5.194, 7.154, 10.554], [9.048, 9.944, 5.842], [7.467, 2.858, 7.758], [6.452, 8.823, 12.26], [3.181, 4.59, 11.924], [5.424, 1.54, 11.571], [4.41, 3.12, 7.755], [1.981, 0.748, 6.256], [3.663, 3.714, 10.657], [0.6, 1.504, 9.961], [5.427, 9.004, 8.818], [2.048, 2.433, 13.575], [7.337, 3.072, 6.15], [9.196, 7.953, 7.696], [1.437, 8.235, 7.62], [10.426, 9.027, 11.269], [6.995, 0.745, 19.402], [0.406, 2.746, 19.919], [2.216, 0.579, 23.128], [0.464, 6.978, 23.553], [1.308, 5.028, 13.738], [2.22, 9.826, 21.544], [7.597, 3.129, 20.006], [5.717, 9.833, 21.541], [9.215, 0.58, 23.126], [5.717, 7.306, 21.742], [8.909, 1.329, 19.48], [5.716, 0.583, 23.125], [7.838, 5.625, 18.82], [7.219, 8.474, 19.712], [5.716, 2.056, 21.735], [5.473, 9.632, 19.354], [7.468, 8.42, 22.024], [7.467, 4.537, 23.498], [5.716, 5.832, 23.129], [0.468, 3.165, 22.026], [3.968, 4.536, 23.501], [8.707, 4.261, 13.917], [9.331, 4.372, 19.283], [8.124, 7.484, 18.203], [4.11, 8.344, 19.897], [0.292, 2.963, 15.371], [2.62, 2.466, 17.462], [9.044, 2.765, 18.057], [0.467, 4.535, 23.498], [9.217, 7.301, 21.732], [10.08, 7.943, 18.176], [7.47, 6.98, 23.551], [1.726, 0.133, 19.054], [7.467, 3.17, 22.024], [2.217, 7.298, 21.738], [1.905, 5.233, 16.431], [3.965, 8.418, 22.028], [0.642, 9.454, 14.348], [7.467, 9.787, 23.499], [0.465, 9.785, 23.495], [3.821, 1.838, 15.183], [2.217, 2.048, 21.737], [3.894, 3.318, 19.91], [5.753, 2.744, 17.494], [3.964, 6.978, 23.556], [2.24, 3.336, 15.636], [9.218, 2.051, 21.737], [0.395, 7.646, 15.1], [0.748, 10.464, 16.104], [2.339, 1.955, 19.345], [3.966, 3.169, 22.026], [3.423, 6.71, 15.896], [4.57, 5.966, 17.22], [0.838, 9.509, 17.776], [2.216, 5.829, 23.13], [5.716, 4.584, 21.543], [3.966, 1.728, 23.552], [3.968, 9.787, 23.502], [10.472, 3.585, 13.449], [7.466, 1.73, 23.55], [9.214, 9.829, 21.541], [9.551, 0.02, 18.216], [5.726, 2.444, 19.386], [9.218, 4.578, 21.54], [0.466, 1.726, 23.556], [8.902, 6.178, 16.468], [0.339, 6.446, 16.854], [2.079, 7.766, 17.226], [9.216, 5.831, 23.124], [9.302, 10.006, 14.058], [0.468, 8.415, 22.024], [2.219, 4.577, 21.545], [8.866, 6.69, 13.896], [3.91, 8.804, 12.638], [0.356, 5.43, 18.692], [7.653, 3.909, 11.712], [6.894, 8.07, 16.789], [5.192, 9.972, 17.296], [3.698, 4.634, 14.684], [9.112, 1.236, 16.016], [7.447, 10.261, 13.265], [3.051, 5.987, 19.266], [4.176, 1.02, 12.511], [6.614, 4.834, 16.634], [6.612, 10.139, 15.056], [4.452, 1.326, 16.931], [2.58, 10.28, 14.08], [4.333, 0.912, 19.29]]}, "structure_after_r2SCAN": {"cell_angstrom": [10.5, 10.5, 29.0], "elements": "O O O O Si O O Si O Si O Si O O O O O Si Si O O Si Si Si O Si O O O Si O O O Si Si O O O Si O Si O O Si O Si O O Si O O O O O Si O O O O O O Si O Si Si O O O Si O O Si O O Hf O O O O O Hf O Hf Hf O O O Hf Hf O Hf Hf O O Hf Hf O O O O O O O O O Hf O O Hf Hf O O O O O O O Hf O O O Hf Hf Hf O Hf Hf O O O Hf O O O Hf O O O Hf O Hf O Hf O Sr Sr O Sr O O O Sr Mg Sr O Sr O Mg O O", "tags": "1110101011001110101010100111111101010000011100000000000110011100111100011122121222121121222221111111221212212122121121211121112222122112211121221111111111111111", "positions_angstrom": [[3.221, 6.908, 13.513], [7.553, 8.114, 9.918], [9.785, 2.215, 12.28], [5.884, 2.443, 5.716], [3.159, 1.317, 13.718], [0.564, 1.267, 5.631], [6.845, 1.574, 12.272], [8.22, 1.629, 8.516], [8.968, 6.036, 9.476], [2.977, 5.334, 13.306], [4.979, 0.571, 7.481], [3.121, 4.092, 7.898], [7.21, 6.356, 12.009], [0.462, 9.143, 9.708], [4.847, 8.382, 15.074], [8.508, 2.124, 5.476], [9.35, 10.373, 11.18], [9.2, 8.319, 6.093], [1.496, 8.038, 9.197], [8.0, 7.351, 5.487], [5.459, 0.729, 10.133], [5.835, 0.018, 8.734], [6.662, 7.626, 11.231], [1.862, 1.843, 8.993], [3.276, 1.653, 5.847], [4.444, 7.841, 9.243], [8.556, 2.094, 10.013], [3.476, 4.764, 9.343], [9.786, 7.614, 11.501], [6.03, 9.267, 15.778], [10.16, 4.949, 11.548], [1.011, 6.595, 9.779], [7.012, 6.582, 7.764], [10.137, 6.23, 10.617], [3.934, 6.487, 6.385], [2.994, 8.34, 9.8], [9.583, 1.3, 7.712], [5.411, 6.386, 5.691], [4.66, 1.943, 6.665], [0.157, 7.94, 5.444], [6.974, 6.236, 6.163], [1.151, 9.298, 12.191], [2.969, 2.327, 10.116], [9.788, 1.426, 10.904], [1.915, 0.639, 7.901], [9.534, 1.0, 6.109], [1.792, 3.168, 8.03], [2.84, 7.321, 5.526], [8.152, 7.243, 8.724], [7.395, 0.229, 8.328], [2.162, 9.77, 5.64], [4.149, 7.168, 7.827], [7.429, 4.682, 5.844], [3.195, 5.057, 6.61], [1.643, 8.293, 6.023], [5.179, 3.191, 11.024], [5.172, 7.196, 10.541], [9.048, 9.944, 5.842], [7.467, 2.858, 7.758], [6.464, 8.906, 12.18], [3.218, 4.655, 11.848], [5.458, 1.609, 11.511], [4.41, 3.12, 7.755], [1.981, 0.748, 6.256], [3.678, 3.742, 10.612], [0.605, 1.554, 9.982], [5.422, 9.01, 8.796], [2.057, 2.462, 13.44], [7.337, 3.072, 6.15], [9.196, 7.953, 7.696], [1.437, 8.235, 7.62], [10.406, 9.119, 11.22], [7.057, 0.878, 19.212], [0.422, 2.842, 19.679], [2.264, 0.725, 22.883], [0.511, 7.124, 23.307], [1.452, 5.018, 13.757], [2.267, 9.972, 21.298], [7.648, 3.276, 19.762], [5.765, 9.979, 21.295], [9.263, 0.726, 22.881], [5.764, 7.452, 21.496], [8.976, 1.46, 19.259], [5.764, 0.729, 22.879], [7.887, 5.753, 18.594], [7.26, 8.587, 19.405], [5.764, 2.202, 21.489], [5.548, 9.76, 19.133], [7.515, 8.566, 21.779], [7.515, 4.684, 23.252], [5.764, 5.978, 22.884], [0.516, 3.312, 21.781], [4.015, 4.683, 23.255], [8.678, 4.436, 13.898], [9.367, 4.49, 19.032], [8.207, 7.584, 17.932], [4.173, 8.476, 19.663], [0.333, 3.095, 15.282], [2.645, 2.618, 17.281], [9.057, 2.878, 17.801], [0.514, 4.682, 23.252], [9.265, 7.447, 21.486], [10.165, 8.043, 17.997], [7.517, 7.126, 23.306], [1.788, 0.269, 18.801], [7.515, 3.316, 21.778], [2.264, 7.444, 21.492], [2.108, 5.37, 16.341], [4.013, 8.564, 21.782], [0.709, 9.448, 14.193], [7.515, 9.934, 23.254], [0.513, 9.931, 23.249], [3.84, 1.92, 15.063], [2.264, 2.195, 21.491], [3.96, 3.448, 19.672], [5.825, 2.838, 17.261], [4.012, 7.124, 23.311], [2.306, 3.472, 15.459], [9.265, 2.198, 21.491], [0.466, 7.654, 14.912], [0.723, 10.543, 15.88], [2.386, 2.087, 19.133], [4.014, 3.315, 21.78], [3.578, 6.874, 15.736], [4.79, 6.165, 17.008], [0.883, 9.63, 17.569], [2.264, 5.975, 22.884], [5.764, 4.73, 21.297], [4.014, 1.875, 23.307], [4.016, 9.933, 23.256], [10.441, 3.758, 13.41], [7.513, 1.876, 23.304], [9.262, 9.975, 21.296], [9.589, 0.126, 18.008], [5.793, 2.567, 19.152], [9.265, 4.724, 21.294], [0.514, 1.873, 23.31], [9.046, 6.238, 16.335], [0.485, 6.532, 16.71], [2.186, 7.93, 16.998], [9.264, 5.978, 22.878], [9.328, 9.811, 13.836], [0.515, 8.561, 21.778], [2.266, 4.724, 21.299], [8.676, 7.049, 13.979], [3.942, 8.912, 12.509], [0.437, 5.524, 18.52], [7.648, 4.02, 11.692], [7.155, 8.199, 16.361], [5.356, 10.034, 17.078], [3.869, 4.725, 14.541], [9.116, 1.305, 15.818], [7.531, 10.35, 13.061], [3.24, 6.081, 19.073], [4.223, 1.086, 12.444], [6.779, 4.831, 16.338], [6.75, 10.364, 14.865], [4.5, 1.398, 16.792], [2.64, 10.318, 13.99], [4.386, 1.042, 18.986]]}, "run_times": ["melt and quench of 2 cells with the learned potential PET-MAD, 64 runs (160 atoms): 2,063 to 6,401 s each on 4 vCPUs (AMD EPYC, Intel Xeon).", "r²SCAN relaxation, 127 runs (160 atoms): 87 to 799 s each on 16 vCPUs (AMD EPYC, Intel Xeon).", "HSE06 single point, 4 runs (160 atoms): 402 to 529 s each on 16 vCPUs (AMD EPYC)."]}